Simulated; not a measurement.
{"formula": "BaCd2As2", "space_group": "P-3m1", "property": "band gap", "method": {"name": "HSE06, without phonons or spin–orbit coupling, but for the values that name the coupling", "program": "dft"}, "notes": ["In our tests on 16 gaps under 4 eV, HSE06 with the coupling was 0.2 eV narrower than measured on average, and it can be 1 eV narrower in an ionic crystal."], "caution": "The crystal's structure or ground state is in some doubt; see the notes after the results.", "values": {"band_gap_eV": 0.98, "gap_type": "direct", "valence_top_at": "Γ", "conduction_bottom_at": "Γ", "least_direct_gap_eV": 0.98, "band_gap_with_spin_orbit_eV": 0.89}, "measured": ["The measured band gap is 0.73 eV, at 298 K, by photoluminescence, on a powder, taken here to be of the form with space group P-3m1 (Pike et al., Chemistry of Materials, 2025).", "A measured gap includes the effects of vibrations and of spin–orbit coupling, which usually narrow it, and an optical one is lower again by the exciton's binding. Where the gap is indirect, a value that isn't said to be direct or indirect may be the lowest direct gap.", "Measured: band gap 0.73 eV (powder, photoluminescence).", "Measured: band gap 0.4 eV (CaAl2Si2-type trigonal, ceramic, four-probe electrical resistivity versus temperature)."], "structure": {"cell": {"a": 4.521, "c": 7.688}, "sites": [["Ba", "1a", 0, 0, 0], ["Cd", "2d", "1/3", "2/3", 0.3708], ["As", "2d", "1/3", "2/3", 0.7367]], "relaxed_in": "r²SCAN+rVV10", "starting_structure": "a calculated one from the Materials Project"}, "ground_state": {"method": "r²SCAN+rVV10", "program": "dft", "energy_above_hull_meV_per_atom": 0, "band_gap_eV": 0.74, "magnetic_order": "none"}, "notes_on_the_results": {"notes": ["The gap with spin–orbit coupling is HSE06's, less the 0.09 eV that the coupling takes from the gap in r²SCAN on this structure.", "The remaining notes are on the crystal's structure and ground state.", "Learned potentials relaxed some other structures of this formula and put them higher, and DFT didn't calculate them, so one may still be lower."], "on_the_method": {"known_error": "In our tests on 27 semiconductors to which it gave under 1 eV, HSE06 missed the measured gap by 0.2 eV on average."}}, "run_times": {"this_property": ["HSE06 single point with band energies (5 atoms, 144 k-points, bands at 2 k-points): 22 s on 16 vCPUs (AMD EPYC).", "r²SCAN single point, 2 runs (5 atoms): 4 s (75 k-points) and 6 s (320 k-points) on 4 vCPUs (AMD EPYC).", "r²SCAN single point with band energies, 5 runs (5 atoms, 196 k-points): from 5 s (bands at 6 k-points) to 11 s (bands at 118 k-points) on 4 vCPUs (AMD EPYC), summing to 35 s.", "r²SCAN+SOC single point with band energies (5 atoms, 144 k-points, with a search for the band edges over many further k-points): 6 s on 16 vCPUs (AMD EPYC).", "Together these used 10 vCPU-minutes.", "Of these, the runs added for a study of the band edges with spin–orbit coupling (methods run: r²SCAN, r²SCAN+SOC) used 4.6 vCPU-minutes.", "A calculation may also rest on runs that weren't added for it."]}}